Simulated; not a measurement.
{"formula": "Ti6CrIr5", "space_group": "Cmmm", "property": "relaxed structure and formation energy", "method": {"name": "r²SCAN", "program": "dft", "known_error": "On alloys and other crystals with few anions or none in our tests, it missed measured formation enthalpies by 0.05 eV per atom and volumes by 1.5% on average. Its competing phases and elements may have used any of our builds. Put on one zero, their energies agreed within 0.13 meV per atom in nine of ten, but about one magnetic run in fifty ended in another state."}, "notes": ["A learned potential took the relaxation's first steps, and DFT finished it. No distortion of lower symmetry was looked for, except any that an order of spins or orbitals brings, so the crystal may be unstable against one.", "The values with spin–orbit coupling rest on a further run, with no atom moved. All the others leave it out.", "The hull is built from a list of measured and predicted phases of these elements, in the same method. Most of those were relaxed by a learned potential and then loosely by DFT, which in a few left the potential's cell as it was.", "In our tests the cohesive energies of 22 transition metals missed by 0.4 eV per atom on average, and a compound carries its elements' errors in proportion.", "The states at the Fermi level are averaged over about 0.1 eV.", "A label such as Ti1 counts that element's sites, in the structure's order.", "The formation energy is relative to ω-Ti (lower in r²SCAN than its usual form), antiferromagnetic bcc Cr and fcc Ir.", "Our list of phases has no other structure of this formula, so none was compared.", "r²SCAN puts the magnetic metals Cr, Fe and Co too low in energy beside many of their compounds, so one that has been made can seem unstable, most of all where that element is among its competing phases. In our tests, the formation energies of CoSb, Co₂P, Zr₂Co, HfCo₂, FeGe, FeSi and Cr₃Si lay about 0.1 to 0.2 eV per atom above measured ones, but those of Pt's alloys with Cr or Fe (CrPt₃, FePt, FePt₃ and Fe₃Pt) lay about as far below."], "structure": {"cell": {"a": 4.258, "b": 12.785, "c": 6.443}, "sites": [["Ti", "4k", 0, 0, 0.2393], ["Ti", "8n", 0, 0.3358, 0.2446], ["Cr", "2b", 0.5, 0, 0], ["Ir", "2c", 0.5, 0, 0.5], ["Ir", "4i", 0, 0.1672, 0], ["Ir", "4j", 0, 0.1672, 0.5]], "relaxed_in": "r²SCAN", "before_relaxation": {"source": "a calculated one from the Alexandria database", "space_group": "Cmmm", "cell": {"a": 4.293, "b": 12.864, "c": 6.441}, "sites": [["Ti", "4k", 0, 0, 0.2397], ["Ti", "8n", 0, 0.3365, 0.2445], ["Cr", "2b", 0.5, 0, 0], ["Ir", "2c", 0.5, 0, 0.5], ["Ir", "4i", 0, 0.1672, 0], ["Ir", "4j", 0, 0.1674, 0.5]]}}, "values": {"formation_energy_eV_per_atom": -0.826, "energy_above_hull_meV_per_atom": 18, "cohesive_energy_eV_per_atom": 6.43, "band_gap_eV": 0.0, "states_at_fermi_level_per_eV_per_atom": 0.6, "unenhanced_sommerfeld_coefficient_mJ_per_K2_per_mol_of_atoms": 1.4, "density_g_per_cm3": 12.31, "volume_Å3_per_atom": 14.61, "magnetic_order": "none", "formation_energy_with_spin_orbit_eV_per_atom": -0.822, "band_gap_with_spin_orbit_eV": 0.0, "states_at_fermi_level_with_spin_orbit_per_eV_per_atom": 0.6, "dimensions_of_bonding": 3, "is_polar": false, "nearest_neighbours_Å": {"Ti–Cr": 2.63, "Ti–Ir": 2.64}, "neighbours": {"Ti1": "2 Cr at 2.63 Å, 6 Ir (2 at 2.64, 2 at 2.71 and 2 at 2.72 Å) and 6 Ti (4 at 2.99, 1 at 3.08 and 1 at 3.36 Å)", "Ti2": "1 Cr at 2.63 Å, 7 Ir at 2.65 to 2.71 Å and 6 Ti at 2.99 to 3.29 Å", "Cr": "8 Ti at 2.63 Å and 4 Ir at 3.02 Å", "Ir1": "8 Ti (4 at 2.67 and 4 at 2.71 Å) and 4 Ir at 3.02 Å", "Ir2": "8 Ti (2 at 2.64, 4 at 2.65 and 2 at 2.67 Å), 2 Ir at 3.00 Å and 2 Cr at 3.02 Å", "Ir3": "8 Ti (4 at 2.69, 2 at 2.71 and 2 at 2.72 Å) and 4 Ir (2 at 3.00 and 2 at 3.02 Å)"}, "lowest_mixture_of_other_formulas": [{"formula": "TiIr", "space_group": "Cmmm", "share_of_atoms": 0.5, "formation_energy_eV_per_atom": -0.957, "structure_is_from": "OQMD"}, {"formula": "Ti3CrIr2", "space_group": "Cmmm", "share_of_atoms": 0.5, "formation_energy_eV_per_atom": -0.731, "structure_is_by_analogy": true}], "energy_above_that_mixture_meV_per_atom": 18}, "notes_on_the_results": {"notes": ["The relaxed crystal is itself among the listed phases, one from Alexandria.", "No lower state came from starting with parallel or opposed spins."]}, "run_times": {"relaxation_and_ground_state": ["The learned potential PET-OMat, first guess at the structure, which DFT may not use (12 atoms): 7 s on 4 vCPUs (Intel Xeon).", "r²SCAN single point, 14 runs (12 atoms): from 11 s (192 k-points, light settings) to 47 s (192 k-points, spin-polarised, light settings) on 4 vCPUs (AMD EPYC), summing to 7.0 min.", "r²SCAN single point, 7 runs (spin-polarised, light settings): from 15 s (12 atoms, 160 k-points) to 48 s (24 atoms, 80 k-points) on 16 vCPUs, summing to 3.1 min.", "r²SCAN relaxation, 2 runs (12 atoms): 13 s (192 k-points, 6 steps) and 19 s (480 k-points, 5 steps) on 16 vCPUs (AMD EPYC).", "r²SCAN single point with band energies (12 atoms, 240 k-points, bands at 204 k-points): 14 s on 16 vCPUs (AMD EPYC).", "r²SCAN single point with density of states (12 atoms, 144 k-points, 1,152-point k-mesh for the density of states): 11 s on 16 vCPUs (AMD EPYC).", "r²SCAN+SOC single point with density of states (12 atoms, 144 k-points, 1,152-point k-mesh for the density of states): 41 s on 16 vCPUs (AMD EPYC).", "Together these used 1.7 vCPU-hours."]}}